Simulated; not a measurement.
{"conductor": "Ru (hcp)", "grain_boundary": "asymmetric 70° boundary (10 -6 -4 1)/(8 -6 -2 -9)", "guest": "H", "series": ["One H atom in each repeat of the asymmetric 70° boundary (10 -6 -4 1)/(8 -6 -2 -9) of Ru (hcp)"], "method_of_the_energies": "Plane-wave PAW DFT in our DFT code, at 0 K, without vibrations or spin–orbit coupling. The periodic cell has 238 atoms, and two boundaries about 16 Å apart, which an inversion makes alike. r²SCAN relaxed its atoms (to 0.015 eV/Å, on a coarser mesh, and without the program's test for saddles) and its third vector. The energies are single points on a mesh of 20 k-points in the whole zone, in a single layer along the normal, with a Gaussian smearing of 0.15 eV extrapolated to none, and with the search for lower electronic states on. Those in PBEsol and RPBE are on r²SCAN's structures, scaled evenly to each method's own bulk volume. The plane waves fade out smoothly around 540 eV in r²SCAN, 510 eV in PBEsol and 510 eV in RPBE. The segregation energy is the cost of moving the guest to the boundary from the perfect crystal, so a negative one favours the boundary. In the perfect crystal the guest has the lowest of 3 forms that r²SCAN relaxed, in holes that a learned potential proposed or in an atom's place. That cell is fixed, and has 144 sites and 66 k-points. Any of the host's atoms that are gained or lost count at the bulk's energy. The clean boundary has the same cutoffs and k-points.", "method_of_the_resistance": "Landauer transmission at zero bias between two semi-infinite perfect crystals, from plane-wave PAW DFT in our DFT code, in r²SCAN, PBEsol and LAK (the meta-GGA of Lebeda, Aschebrock and Kümmel), all on one structure. The junction's potential comes from a slab of 344 atoms, with about 15 Å or more of each crystal, k-points that span 38 Å or more, a Gaussian smearing of 0.1 eV and no search for lower electronic states. Each crystal's potential comes from a bulk run of its own. The plane waves fade out smoothly around 540 eV in r²SCAN, 510 eV in PBEsol and 570 eV in LAK. The conductance per area, G, is averaged over the electrons' energies at 300 K, with the atoms at rest, and is summed over 52 inequivalent k-points in r²SCAN, on a fixed mesh of 10×10. With G₁ and G₂ the perfect crystals' ballistic conductances, the specific resistance is 1/G − (1/G₁ + 1/G₂)/2, a formula that takes the arriving electrons' directions to be randomised. 1 fΩ m² is 10⁻¹⁵ Ω m². The junction is one boundary of the periodic cell, cut midway to the next on each side, and not relaxed again. The program's second, refined self-consistent run was left out.", "structure_found_by": "The clean boundary is the lowest that r²SCAN relaxed after a search on learned potentials. The learned potential PET-MAD relaxed one H atom in each of 152 of the boundary's holes, which gave 112 unlike sites that lie within 4 Å of its plane and beside a disturbed atom. This series takes that potential's three lowest, and others spread evenly over its ranks. This one was number 3 from the lowest, and r²SCAN relaxed it, with no annealing. The guests repeat with the cell.", "tests": "For three lone O and C atoms at such boundaries in Ru and Cu, finer meshes at the boundary changed the segregation energy by at most 0.025 eV (2.5%). A finer sum over k-points, with 15 Å of each crystal in place of 11, changed the added resistance by at most 3% of itself. Thicker grains weren't tested with a guest. Without one, grains about 1.7 times as thick changed the resistance by 7% in MoSi2, by 4% in Cu and by under 2% in seven other conductors. On 15 ordered grain boundaries in 11 conductors, 25 Å of each crystal in the slab changed the resistance by at most 0.5%. As a second code, SIESTA with TBtrans repeated 21 of our smaller general boundaries and faults in PBEsol, on the same structures and by the same formula. Of those, 9 had guests, and all were drawn at random. Our DFT code's whole resistance differed from SIESTA's by a median 0.9%, and by at most 19%.", "lab_check": "We found no usable measurement of what a known amount of an impurity adds to a boundary's resistance. On elemental metals' clean boundaries this method missed its lab check, as in earlier studies, since real polycrystals resisted up to several times as much. These energies haven't been compared with measurements.", "geometry": {"chosen": "At random, from the boundaries with unlike planes on the two sides that fit a small periodic cell, are turned by over 15° and lie over 10° from a symmetric one. It stands for a general boundary, but isn't a draw from a real film's.", "lower grain": {"plane": "(10 -6 -4 1)", "along_x": "[0 -1 1 -2]"}, "upper grain": {"plane": "(8 -6 -2 -9)", "along_x": "[-2 -5 7 0]"}, "disorientation_deg": 70, "that_smallest_equivalent_rotation's_axis_from_the_boundary's_normal_deg": 36, "largest_strain_of_either_grain_in_the_plane_percent": 0.14, "r²SCAN_lattice_constants_A": [2.704, 2.704, 4.262]}, "guests_per_nm2": 0.99, "segregation_energy_eV": {"r²SCAN": -0.36, "PBEsol": -0.36, "RPBE": -0.33}, "resistance": {"r²SCAN": {"specific_resistance_fOhm_m2": 0.748, "conductance_per_fOhm_m2": 0.7234, "perfect_crystal's_ballistic_conductance_per_fOhm_m2": {"lower grain": 1.48, "upper grain": 1.69}, "percent_of_channels_reflected": {"lower grain": 51.2, "upper grain": 57.1}, "percent_that_must_reflect_for_want_of_a_channel_at_the_same_wavevector_of_this_cell": {"lower grain": 0.0, "upper grain": 12.0}, "change_in_the_resistance_on_every_other_k_point_percent": 0.3}, "PBEsol": {"specific_resistance_fOhm_m2": 0.751, "conductance_per_fOhm_m2": 0.7208, "perfect_crystal's_ballistic_conductance_per_fOhm_m2": {"lower grain": 1.48, "upper grain": 1.68}, "percent_of_channels_reflected": {"lower grain": 51.1, "upper grain": 57.1}, "percent_that_must_reflect_for_want_of_a_channel_at_the_same_wavevector_of_this_cell": {"lower grain": 0.0, "upper grain": 13.0}, "change_in_the_resistance_on_every_other_k_point_percent": 0.1}, "LAK": {"specific_resistance_fOhm_m2": 0.755, "conductance_per_fOhm_m2": 0.7202, "perfect_crystal's_ballistic_conductance_per_fOhm_m2": {"lower grain": 1.48, "upper grain": 1.69}, "percent_of_channels_reflected": {"lower grain": 51.5, "upper grain": 57.3}, "percent_that_must_reflect_for_want_of_a_channel_at_the_same_wavevector_of_this_cell": {"lower grain": 0.0, "upper grain": 12.0}, "change_in_the_resistance_on_every_other_k_point_percent": 0.4}}, "its_range_across_methods_as_percent_of_their_mean": 0.9, "resistivity_that_one_such_boundary_across_a_line_every_10_nm_would_add_uOhm_cm": {"r²SCAN": 7.48, "PBEsol": 7.51, "LAK": 7.55}, "the_clean_boundary": {"r²SCAN_energy_J_m2": 2.21, "specific_resistance_fOhm_m2": {"r²SCAN": 0.76, "PBEsol": 0.763, "LAK": 0.765}}, "added_resistance": {"fOhm_m2": {"r²SCAN": -0.011, "PBEsol": -0.012, "LAK": -0.01}, "as_percent_of_the_clean": {"r²SCAN": -1.5, "PBEsol": -1.6, "LAK": -1.3}, "agreement": "It's within our margin of 1.5% in some of the methods.", "fOhm_m2_on_every_other_k_point": {"r²SCAN": -0.011, "PBEsol": -0.012, "LAK": -0.01}}, "the_boundary": {"about": "In r²SCAN, against the perfect crystal with as many atoms. An atom is disturbed if its dozen or so nearest neighbours lie, as a root mean square, over 0.26 Å from their places on either side. Those counts, the distances and the holes are of the host's atoms alone. A guest's neighbours reach to 1.25 times its shortest bond to another element, allowing for the atoms' sizes.", "guests": [{"height_over_the_boundary's_plane_A": 0.6, "neighbours_A": [["Ru", 1.83], ["Ru", 1.85], ["Ru", 1.95], ["Ru", 2.14]], "Voronoi_volume_A3": 10.1, "Bader_charge_e": -0.21}], "the_guest_in_the_bulk": {"sort": "an added atom", "neighbours_A": [["Ru", 1.93], ["Ru", 1.93], ["Ru", 1.93], ["Ru", 1.93], ["Ru", 1.93], ["Ru", 1.93]], "Voronoi_volume_A3": 7.2, "Bader_charge_e": -0.23}, "farthest_that_a_host_atom_moved_A": 0.19, "with_the_guests": {"repeat's_area_A2": 100.7, "excess_volume_A3_per_A2": 0.31, "disturbed_atoms_per_nm2": 37.7, "thickness_of_their_layer_A": 6.9, "change_in_pairs_within_3.24_A_per_nm2": {"Ru–Ru": -18.9}, "shortest_distances_A": {"Ru–Ru": {"here": 2.39, "in_the_bulk": 2.64}}, "roomiest_hole's_distance_to_its_atoms_A": {"here": 2.15, "in_the_bulk": 1.89}}, "clean": {"repeat's_area_A2": 100.7, "excess_volume_A3_per_A2": 0.29, "disturbed_atoms_per_nm2": 38.7, "thickness_of_their_layer_A": 6.9, "change_in_pairs_within_3.24_A_per_nm2": {"Ru–Ru": -16.9}, "shortest_distances_A": {"Ru–Ru": {"here": 2.39, "in_the_bulk": 2.64}}, "roomiest_hole's_distance_to_its_atoms_A": {"here": 2.11, "in_the_bulk": 1.89}}}, "structure": {"repeat_in_the_plane_A": [[9.7382, 0.0, 0.0], [4.1066, 10.3436, 0.0]], "lower_crystal": {"fills_the_heights_below_A": -0.134, "vectors_A": [[-9.7382, 0.0, 0.0], [-4.1066, -10.3436, 0.0], [-3.7427, -2.0334, 0.2681]], "atoms_A": [["Ru", 5.054, 1.687, -1.586], ["Ru", 3.558, 0.169, -0.022]]}, "atoms_between_A": [["Ru", 3.566, 0.165, -0.027], ["Ru", 10.279, 10.178, 0.027], ["Ru", 3.911, 8.486, 0.288], ["Ru", 6.546, 8.134, 0.322], ["Ru", 9.914, 6.443, 0.53], ["Ru", 2.8, 6.113, 0.567], ["Ru", 6.177, 4.416, 0.782], ["Ru", 8.798, 4.068, 0.799], ["Ru", 2.446, 2.375, 1.024], ["Ru", 5.06, 2.043, 1.079], ["Ru", 8.415, 0.348, 1.313], ["Ru", 1.317, 0.011, 1.345], ["Ru", 8.787, 8.668, 1.615], ["Ru", 11.405, 8.321, 1.664], ["Ru", 5.031, 6.625, 1.892], ["Ru", 7.656, 6.282, 1.921], ["Ru", 11.058, 4.584, 2.095], ["Ru", 3.932, 4.247, 2.144], ["Ru", 9.94, 2.193, 2.393], ["Ru", 7.306, 2.547, 2.401], ["Ru", 3.553, 0.507, 2.666], ["Ru", 6.164, 0.193, 2.71], ["Ru", 3.915, 8.857, 2.92], ["Ru", 6.511, 8.494, 2.983], ["Ru", 9.932, 6.802, 3.214], ["Ru", 2.797, 6.501, 3.273], ["Ru", 8.815, 4.407, 3.429], ["Ru", 6.178, 4.761, 3.488], ["Ru", 2.45, 2.698, 3.72], ["Ru", 5.058, 2.386, 3.741], ["Ru", 8.395, 0.697, 3.948], ["Ru", 1.336, 0.339, 4.013], ["Ru", 8.835, 8.998, 4.246], ["Ru", 11.411, 8.699, 4.384], ["Ru", 7.628, 6.649, 4.541], ["Ru", 5.032, 7.056, 4.634], ["Ru", 3.931, 4.641, 4.756], ["Ru", 11.007, 4.905, 4.762], ["Ru", 9.965, 2.529, 4.979], ["Ru", 7.288, 2.894, 5.066], ["Ru", 3.577, 0.819, 5.377], ["Ru", 6.172, 0.499, 5.503], ["Ru", 9.825, 7.163, 5.9], ["Ru", 8.751, 4.827, 5.964], ["Ru", 12.333, 6.805, 5.971], ["Ru", 6.917, 8.729, 5.981], ["Ru", 6.138, 5.258, 6.232], ["Ru", 5.008, 2.863, 6.257], ["Ru", 8.632, 0.259, 6.444], ["Ru", 2.348, 2.923, 6.486], ["Ru", 1.374, 0.396, 6.607], ["Ru", 4.362, 8.487, 6.705], ["Ru", 3.678, 5.002, 7.185], ["Ru", 11.342, 8.778, 7.346], ["Ru", 9.499, 2.526, 7.361], ["Ru", 10.781, 4.99, 7.442], ["H", 9.472, 7.781, 7.604], ["Ru", 6.963, 1.958, 7.684], ["Ru", 7.728, 6.93, 7.778], ["Ru", 8.797, 9.418, 8.075], ["Ru", 7.958, 4.375, 8.168], ["Ru", 4.212, 1.643, 8.197], ["Ru", 5.141, 6.638, 8.471], ["Ru", 6.219, 9.006, 8.526], ["Ru", 5.493, 3.989, 8.59], ["Ru", 1.645, 1.395, 8.808], ["Ru", 12.164, 6.366, 9.013], ["Ru", 2.752, 3.674, 9.086], ["Ru", 3.564, 8.68, 9.255], ["Ru", 8.794, 0.958, 9.258], ["Ru", 9.535, 5.941, 9.546], ["Ru", 9.946, 3.338, 9.691], ["Ru", 6.159, 0.572, 9.74], ["Ru", 10.677, 8.361, 9.803], ["Ru", 6.903, 5.593, 10.111], ["Ru", 7.293, 2.89, 10.179], ["Ru", 3.54, 0.164, 10.288], ["Ru", 8.038, 7.955, 10.29], ["Ru", 4.299, 5.226, 10.587], ["Ru", 4.668, 2.548, 10.668], ["Ru", 5.047, 10.193, 10.829], ["Ru", 5.423, 7.607, 10.888], ["Ru", 11.441, 4.871, 11.162], ["Ru", 2.073, 2.21, 11.254], ["Ru", 12.148, 9.814, 11.39], ["Ru", 12.545, 7.237, 11.442], ["Ru", 8.8, 4.486, 11.693], ["Ru", 9.178, 1.832, 11.74], ["Ru", 9.521, 9.453, 11.924], ["Ru", 9.917, 6.862, 11.974], ["Ru", 6.175, 4.104, 12.227], ["Ru", 6.538, 1.464, 12.258], ["Ru", 6.92, 9.09, 12.452], ["Ru", 7.3, 6.492, 12.519], ["Ru", 3.563, 3.737, 12.756], ["Ru", 3.934, 1.111, 12.798], ["Ru", 4.295, 8.73, 13.012], ["Ru", 4.678, 6.121, 13.044], ["Ru", 10.665, 3.37, 13.293], ["Ru", 1.307, 0.744, 13.33], ["Ru", 11.413, 8.362, 13.545], ["Ru", 11.791, 5.748, 13.595], ["Ru", 8.043, 2.991, 13.816], ["Ru", 8.426, 0.371, 13.867], ["Ru", 8.793, 7.991, 14.083], ["Ru", 9.17, 5.382, 14.131], ["Ru", 5.426, 2.63, 14.361], ["Ru", 5.803, 0.008, 14.398], ["Ru", 6.169, 7.625, 14.617], ["Ru", 6.547, 5.011, 14.664], ["Ru", 2.807, 2.262, 14.891], ["Ru", 7.288, 9.98, 14.932], ["Ru", 3.551, 7.249, 15.152], ["Ru", 3.928, 4.638, 15.202], ["Ru", 9.92, 1.892, 15.428], ["Ru", 4.667, 9.623, 15.473], ["Ru", 10.665, 6.886, 15.692], ["Ru", 11.042, 4.271, 15.735], ["Ru", 7.3, 1.526, 15.969], ["Ru", 11.784, 9.251, 16.011]], "upper_crystal": {"fills_the_heights_above_A": 16.117, "vectors_A": [[-9.7382, 0.0, 0.0], [-4.1066, -10.3436, 0.0], [0.7426, 4.988, 0.2679]], "atoms_A": [["Ru", 8.043, 6.514, 16.229], ["Ru", 8.421, 3.898, 16.273]]}}, "run_times": ["relaxations of the guest in the boundary's holes, on the learned potential PET-MAD (238 atoms): 523 s on 32 vCPUs (Intel Xeon).", "r²SCAN relaxation of the boundary with its guest, in our DFT code (238 atoms): 358 s on 32 vCPUs (AMD EPYC).", "r²SCAN single points of the grains' perfect crystals, in our DFT code, 2 runs (2 atoms): 10 to 12 s each on one H200.", "r²SCAN relaxation of the clean boundary, in our DFT code (236 atoms): 16 s on one H200.", "relaxations of the guest in the perfect crystal's holes, on the learned potential PET-MAD (145 atoms): 96 s on 32 vCPUs (AMD EPYC).", "r²SCAN relaxation of the guest in the perfect crystal, in our DFT code, 3 runs (144 to 145 atoms): 14 to 18 s each on one H200.", "r²SCAN single point of the perfect supercell, in our DFT code (144 atoms): 56 s on 16 vCPUs (AMD EPYC).", "r²SCAN single point of the guest in the perfect crystal, in our DFT code (145 atoms): 90 s on one H200.", "r²SCAN single point of the perfect supercell, in our DFT code (144 atoms): 72 s on one H200.", "PBEsol relaxation of the bulk, in our DFT code (2 atoms): 8 s on 16 vCPUs (AMD EPYC).", "PBEsol single point of the guest in the perfect crystal, in our DFT code (145 atoms): 52 s on one H200.", "PBEsol single point of the perfect supercell, in our DFT code (144 atoms): 40 s on one H200.", "RPBE relaxation of the bulk, in our DFT code (2 atoms): 9 s on 16 vCPUs (AMD EPYC).", "RPBE single point of the guest in the perfect crystal, in our DFT code (145 atoms): 69 s on one H200.", "RPBE single point of the perfect supercell, in our DFT code (144 atoms): 44 s on one H200.", "r²SCAN single point of the bicrystal with its guests, in our DFT code (238 atoms): 105 s on one H100.", "PBEsol single point of the bicrystal with its guests, in our DFT code (238 atoms): 46 s on one H100.", "PBEsol single points of the grains' perfect crystals, in our DFT code (2 atoms): 13 s on one H200.", "RPBE single point of the bicrystal with its guests, in our DFT code (238 atoms): 57 s on one H100.", "RPBE single points of the grains' perfect crystals, in our DFT code (2 atoms): 9 s on one H200.", "r²SCAN single point of the bicrystal, in our DFT code (236 atoms): 90 s on one H200.", "PBEsol single point of the bicrystal, in our DFT code (236 atoms): 50 s on one H200.", "RPBE single point of the bicrystal, in our DFT code (236 atoms): 46 s on one H200.", "r²SCAN transmission in our DFT code (344 atoms): 334 s on one H100.", "PBEsol transmission in our DFT code (344 atoms): 318 s on one H100.", "LAK transmission in our DFT code (344 atoms): 365 s on one H100.", "r²SCAN transmission in our DFT code (343 atoms): 297 s on one H200.", "PBEsol transmission in our DFT code (343 atoms): 279 s on one H200.", "LAK transmission in our DFT code (343 atoms): 324 s on one H200.", "r²SCAN relaxation of the boundary with its guests taken out again, in our DFT code (236 atoms): 332 s on 32 vCPUs (Intel Xeon)."]}